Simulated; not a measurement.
{"formula": "LiBiO2", "space_group": "P4/nmm", "property": "orbital make-up of the electronic states", "method": {"name": "r²SCAN+rVV10, with Löwdin's projections of the states", "program": "our DFT code", "known_error": "In our tests on 61 crystals, our DFT code and VASP agreed within 0.05 eV on a centre and 1 point on a share nine times in ten, but another choice of orbitals often changes a share by 10 to 60% of itself, and typically moves a centre by 0.1 eV, or by 0.3 for an early metal's d and 0.7 for a metal's p."}, "notes": ["Our DFT code projects the states on free atoms' orbitals, made orthogonal by Löwdin's method, and our own script averages over energy, so counts and shares are approximate.", "A shell's centre is the mean energy of the middle 80% of its filled states, over all its element's atoms, and its marks are the means around their 10% and 90% points. Its count includes its share of the bonds, so a formally empty shell has one too.", "What a shell has below the lowest energy that is counted, as in the 2s bands of N, O and F, is left out, so its count can be short.", "Energies are from the valence-band top, and states are counted down to −12 eV, or −17 for Bi 6s. A shell may have gaps between its marks, so its centre is a mean and needn't be a level. Weight in a distant band can pull a mark far out, and the centre too.", "The shares of the highest filled and the lowest empty state are means over any states that are degenerate with them. Those within 0.3 eV can differ, since a flatter band nearby can outweigh that state.", "The rest of the states lies in shells that aren't named, such as most elements' outer s, or in no orbital, as between the atoms. Most metals' empty p shells aren't projected on, so their neighbours' counts and shares take in part of that weight.", "These states are calculated without spin–orbit coupling, which would split Bi 6p.", "The remaining notes are on the crystal's structure and ground state.", "A real form can lie above another if it is made at high pressure or temperature. DFT can also misrank two forms, as r²SCAN puts rutile above anatase, and hcp Co above bcc.", "The gap in r²SCAN+rVV10 is typically 20 to 30% too narrow, by our tests.", "With spin–orbit coupling a gap in r²SCAN+rVV10 is usually too narrow, so it needn't be nearer the real one than the gap without."], "structure": {"origin_choice": 2, "cell": {"a": 3.431, "c": 9.322}, "sites": [["Li", "2a", 0.75, 0.25, 0], ["Bi", "2c", 0.25, 0.25, 0.3125], ["O", "2c", 0.25, 0.25, 0.0955], ["O", "2c", 0.25, 0.25, 0.6861]], "relaxed_in": "r²SCAN+rVV10", "starting_structure": "a calculated one from the Materials Project"}, "values": {"filled_shells": {"Bi 6s": {"electrons_per_atom": 1.7, "centre_eV": -8.83, "lower_mark_eV": -10.3, "upper_mark_eV": -1.6}, "Bi 6p": {"electrons_per_atom": 1.5, "centre_eV": -3.79, "lower_mark_eV": -5.9, "upper_mark_eV": -1.6}, "O 2p": {"electrons_per_atom": 5.1, "centre_eV": -2.6, "lower_mark_eV": -5.1, "upper_mark_eV": -1.2}}, "shares_within_0.3_eV_of_the_valence_band_top_percent": {"O 2p": 68, "Bi 6s": 16, "Bi 6p": 13, "the rest": 2}, "shares_within_0.3_eV_of_the_conduction_band_bottom_percent": {"Bi 6p": 64, "O 2p": 18, "Bi 6s": 1, "the rest": 17}, "shares_of_the_highest_filled_state_percent": {"O 2p": 69, "Bi 6s": 18, "Bi 6p": 12, "the rest": 2}, "shares_of_the_lowest_empty_state_percent": {"Bi 6p": 67, "O 2p": 14, "the rest": 18}}, "ground_state": {"method": "r²SCAN+rVV10", "program": "our DFT code", "energy_above_hull_meV_per_atom": 61, "magnetic_order": "none"}, "notes_on_the_results": {"notes": ["The remaining notes are on the crystal's structure and ground state.", "The crystal lies 61 meV per atom above another structure of this formula, one from the Materials Project in space group C2/c."]}, "run_times": {"this_property": ["Our DFT code, r²SCAN+rVV10 single point with density of states (8 atoms, 147 k-points, 1,536-point k-mesh for the density of states): 7 s on 16 vCPUs (AMD EPYC)."]}}